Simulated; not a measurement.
{"formula": "MgFe2O(PO4)2", "space_group": "Pnma", "property": "refractive index and optical absorption", "method": {"name": "r²SCAN+U by independent particles, moved to HSE06's gap, without excitons, local fields, phonons or spin–orbit coupling", "program": "dft", "known_error": "We have no test on magnets, and in our tests on 54 other crystals with direct gaps over 1.2 eV, it missed the refractive index measured below the gap by 3% on average."}, "notes": ["In a magnet one shift for all transitions is crude, and those within an ion's own shell, which colour many such crystals, are missing.", "The onsets share the error of HSE06's gap. In our tests on 44 magnetic insulators of 3d metals, HSE06 missed the measured gap, mostly an edge of absorption, by 0.7 eV on average, and was usually too wide.", "Coordinates of k are in the reciprocal axes of the conventional cell.", "The remaining notes are on the crystal's structure and ground state.", "A non-collinear magnetic order, of which none was calculated, may be lower.", "In our tests on oxides, the gap in r²SCAN with a U missed measured ones by 0.5 eV on average, and was about as often too wide as too narrow.", "r²SCAN+U can choose the wrong magnetic order, or give one to a crystal that really has none."], "values": {"refractive_index_at_long_wavelengths": 1.82, "electronic_permittivity": 3.33, "refractive_index_at_589_nm": 1.88, "refractive_index_at_589_nm_by_polarisation": {"along a": 1.9, "along b": 1.9, "along c": 1.84}, "birefringence_at_long_wavelengths": 0.058, "birefringence_at_589_nm": 0.065, "abbe_number": 18, "onset_of_direct_absorption_at_1_per_μm_eV": 3.36, "onset_above_band_gap_eV": 0.07, "onset_of_direct_absorption_at_10_per_μm_eV": 3.67, "direct_absorption_at_589_nm_per_μm": 0, "efficiency_of_an_ideal_solar_cell_0.5_μm_thick_by_direct_absorption_percent": 1.9}, "structure": {"cell": {"a": 14.08, "b": 6.247, "c": 7.242}, "sites": [["Mg", "4c", 0.2234, 0.25, 0.0729], ["Fe", "4a", 0, 0, 0], ["Fe", "4c", 0.1187, 0.25, 0.6408], ["P", "4c", 0.3066, 0.25, 0.6159], ["P", "4c", 0.4239, 0.25, 0.1319], ["O", "4c", 0.0004, 0.25, 0.5119], ["O", "4c", 0.0537, 0.25, 0.8708], ["O", "4c", 0.2353, 0.25, 0.4559], ["O", "4c", 0.2468, 0.25, 0.7953], ["O", "4c", 0.4718, 0.25, 0.3248], ["O", "8d", 0.1342, 0.5398, 0.1098], ["O", "8d", 0.145, 0.5615, 0.618]], "relaxed_in": "r²SCAN+U (U = 2.5 eV on Fe)", "starting_structure": "a calculated one from the Materials Project"}, "ground_state": {"method": "r²SCAN+U", "program": "dft", "energy_above_hull_meV_per_atom": 41, "magnetic_order": "ferrimagnetic"}, "notes_on_the_results": {"notes": ["Every transition is moved up by 0.97 eV, which makes the least direct gap 3.30 eV, as in HSE06. That is also its band gap, to within 0.02 eV.", "The transition across r²SCAN+U's least direct gap, at a point near k = (0.17, 0, 0), is weak: its Kane energy 2|p|²/m is 0.05 eV, as a mean over polarisations (0.10 along a, 0.00 along b and 0.07 along c). That is summed over the 2 transitions within about 0.03 eV of the lowest. The first transition at that point whose mean Kane energy is 1 eV or more lies 1.41 eV higher.", "The polarisations' onsets lie close together: their spread, from where one reaches 1 per μm to where all do, is 0.07 eV.", "Up to 10 eV, the mean ε₂, smoothed by 0.1 eV, has peaks of 1.1 at 3.8 eV, 2.6 at 4.8 eV and 2.3 at 5.8 eV."]}, "run_times": {"this_property": ["HSE06 single point with band energies (56 atoms, 18 k-points, bands at 9 k-points, spin-polarised): 2.8 min on 32 vCPUs (AMD EPYC).", "r²SCAN+U single point with independent-particle optics (56 atoms, 64 k-points, 398 bands, k·p interpolation between the k-points, spin-polarised): 4.2 min on 16 vCPUs (Intel Xeon).", "r²SCAN+U single point with independent-particle optics (56 atoms, 64 k-points, 1 k-point for the optics, 115 empty bands, spin-polarised): 2.0 min on 16 vCPUs (AMD EPYC).", "Together these used 3.1 vCPU-hours."]}}